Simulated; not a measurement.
{"formula": "MgMn2Au9", "space_group": "P4/mmm", "property": "Mössbauer parameters", "of": {"nucleus": "197Au"}, "method": {"name": "r²SCAN", "program": "dft", "known_error": "Those of linear gold(I) were 11 to 38% too small, and those of square-planar gold(III) up to 1.9 mm/s off, most of all where the measured one is near zero. These runs use the DFT code's usual PAW data, as the ground state did."}, "notes": ["The hyperfine field rests on the calculated magnetic order, leaves out its orbital and dipolar parts, which can be as large, and isn't given as a value. It has hardly been tested at this nucleus, and may be several times off.", "Spin–orbit coupling is left out, which can move the gradients at and beside Au. In our tests it moved some heavy elements' by next to nothing, and Bi's in Bi₂Se₃ by over half.", "The gradients are those of the magnetic state, whose order, uneven filling of the orbitals or slight distortion can give a site a gradient or an asymmetry that the structure's symmetry forbids.", "A range runs over a site's atoms, which the magnetic state makes differ.", "The remaining notes are on the crystal's structure and ground state.", "r²SCAN can give a metal moments that are too large, or that the real one lacks, and can choose the wrong order."], "caution": "Some of these results are doubtful; see the notes after them.", "structure": {"cell": {"a": 4.1, "c": 12.273}, "sites": [["Mg", "1a", 0, 0, 0], ["Mn", "2g", 0, 0, 0.3335], ["Au", "1c", 0.5, 0.5, 0], ["Au", "2e", 0, 0.5, 0.5], ["Au", "2h", 0.5, 0.5, 0.3342], ["Au", "4i", 0, 0.5, 0.1679]], "relaxed_in": "r²SCAN", "starting_structure": "a calculated one from the Alexandria database"}, "values": {"sites": {"Au1": {"isomer_shift_mm_per_s": null, "quadrupole_splitting_mm_per_s": -0.91, "Vzz_1e21_V_per_m2": -8.53, "asymmetry": 0.03, "Vzz_axis": "along c", "contact_hyperfine_field_T": null}, "Au2": {"isomer_shift_mm_per_s": null, "quadrupole_splitting_mm_per_s": {"from": -0.65, "to": -0.57}, "Vzz_1e21_V_per_m2": {"from": -6.15, "to": -5.37}, "asymmetry": {"from": 0.05, "to": 0.19}, "Vzz_axis": "at right angles to c", "contact_hyperfine_field_T": null}, "Au3": {"isomer_shift_mm_per_s": null, "quadrupole_splitting_mm_per_s": -0.53, "Vzz_1e21_V_per_m2": -4.89, "asymmetry": 0.33, "Vzz_axis": "along c", "contact_hyperfine_field_T": null}, "Au4": {"isomer_shift_mm_per_s": null, "quadrupole_splitting_mm_per_s": -0.72, "Vzz_1e21_V_per_m2": -6.75, "asymmetry": {"from": 0.05, "to": 0.11}, "Vzz_axis": "at right angles to c", "contact_hyperfine_field_T": null}}}, "ground_state": {"method": "r²SCAN", "program": "dft", "energy_above_hull_meV_per_atom": 39, "magnetic_order": "antiferromagnetic"}, "notes_on_the_results": {"notes": ["The parameters are for atoms at rest. Velocities are for the γ ray of 77.3 keV. The splitting has the sign of eQVzz, for the ground level's tabulated quadrupole moment Q of +547 mb (Stone, IAEA, INDC(NDS)-0833, 2021). A site's number counts its element's sites in the structure's order.", "At Au1 the isomer shift comes out as +1.18 mm/s.", "At Au1, a coarser mesh of k-points changes the quadrupole splitting by 0.05 mm/s.", "At Au1 the calculation gives a contact hyperfine field of zero.", "At Au2 the isomer shift comes out as +1.06 mm/s.", "At Au2, a coarser mesh of k-points changes the quadrupole splitting by 0.05 mm/s.", "At Au2 the calculation gives a contact hyperfine field of size 0.0 to 66.3 T.", "At Au3 the isomer shift comes out as +1.02 mm/s.", "At Au3, a coarser mesh of k-points changes the quadrupole splitting by 0.03 mm/s.", "At Au3 the calculation gives a contact hyperfine field of zero.", "At Au4 the isomer shift comes out as +1.07 to +1.13 mm/s.", "At Au4, a coarser mesh of k-points changes the quadrupole splitting by 0.04 mm/s.", "At Au4 the calculation gives a contact hyperfine field of size 0.0 to 35.1 T.", "By Löwdin's projections in the DFT code, Au1's d orbitals hold 9.79 electrons, and dxy + dx²−y² − (dxz + dyz)/2 − dz² is +0.02, with z along the axis of Vzz; Au2's d orbitals hold 9.75 electrons, and dxy + dx²−y² − (dxz + dyz)/2 − dz² is 0.00, with z along the axis of Vzz; Au4's d orbitals hold 9.77 electrons, and dxy + dx²−y² − (dxz + dyz)/2 − dz² is +0.01, with z along the axis of Vzz. These counts move charge from anions to cations, so they compare only between sites with like neighbours, and to about 0.03 electron. A positive imbalance makes Vzz more positive, but uneven p orbitals, which aren't counted, often outweigh it.", "The isomer shift is against a source in Pt, from the density at the nucleus by a straight line that is fitted to the measured shifts of 12 sites. It misses those by nearly a fifth of their range, so the shift isn't given as a value."]}, "run_times": {"this_property": ["r²SCAN single point with electric field gradients (24 atoms, 480 k-points, spin-polarised): 5.7 min on 16 vCPUs (Intel Xeon).", "r²SCAN single point with electric field gradients on a coarser k-mesh as a check (24 atoms, 216 k-points, spin-polarised): 3.7 min on 16 vCPUs (Intel Xeon).", "r²SCAN single point (24 atoms, 216 k-points, spin-polarised): 55 s on 16 vCPUs (AMD EPYC).", "Together these used 2.7 vCPU-hours."]}}